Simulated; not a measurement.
{"formula": "Rh2InGa", "space_group": "P4/mmm", "property": "plasma frequency and Fermi velocity", "method": {"name": "r²SCAN", "program": "The DFT code and BoltzTraP2 26.3.1", "known_error": "In our tests on 28 metals, its plasma frequencies missed the measured ones by 13% in the median and were mostly too high, most of all in the magnets Fe and FeSn, at 1.7 and 2.6 times the measured."}, "notes": ["BoltzTraP2 interpolated the bands from 312 irreducible k-points. The sums over the Fermi surface are at 300 K, without spin–orbit coupling. The plasma frequency is Drude's, unscreened. All electrons are taken to have one mean free path λ, which isn't calculated. Correlations that make electrons heavier are left out."], "values": {"plasma_frequency_eV": 5.46, "rms_fermi_velocity_1e5_m_per_s": 7.52, "resistivity_times_mean_free_path_1e-16_ohm_m2": 13.4, "lowest_plasma_frequency_eV": 5.14, "highest_plasma_frequency_eV": 6.05, "resistivity_times_mean_free_path_along_best_axis_1e-16_ohm_m2": 10.0, "resistivity_times_mean_free_path_along_worst_axis_1e-16_ohm_m2": 16.1}, "structure": {"cell": {"a": 3.007, "c": 6.634}, "sites": [["Rh", "2g", 0, 0, 0.2764], ["In", "1c", 0.5, 0.5, 0], ["Ga", "1d", 0.5, 0.5, 0.5]], "relaxed_in": "r²SCAN", "starting_structure": "a calculated one from the Alexandria database"}, "ground_state": {"method": "r²SCAN", "program": "dft", "energy_above_hull_meV_per_atom": 9, "magnetic_order": "none"}, "notes_on_the_results": {"notes": ["The plasma frequency is 5.14 eV in the ab plane and 6.05 along c, with a root mean square of 5.46. On their own k-mesh, these sums have 0.30 states per eV and atom at the Fermi level.", "The resistivity times λ is 16.1 × 10⁻¹⁶ Ω m² in the ab plane and 10.0 along c, with a harmonic mean of 13.4."]}, "run_times": {"this_property": ["r²SCAN single point with band energies, 3 runs (4 atoms, 726 k-points): from 8 s (bands at 126 k-points) to 13 s (bands at 312 k-points) on 4 vCPUs (AMD EPYC), summing to 32 s.", "BoltzTraP2, band interpolation and Boltzmann transport, 2 runs (4 atoms, 5 bands): 11 s (126 irreducible k-points) and 15 s (312 irreducible k-points) on 4 vCPUs (AMD EPYC).", "Together these used 3.9 vCPU-minutes."]}}